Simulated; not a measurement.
{"formula": "MgAl6O10", "space_group": "Cm", "property": "electric field gradients and quadrupole couplings", "method": {"name": "r²SCAN", "program": "dft", "known_error": "In our tests on 74 crystals, 83 quadrupole couplings of various elements lay typically 10% from the measured ones, and within 25% four times in five, though small ones can be far off."}, "notes": ["The gradients are for atoms at rest. Vzz is the tensor's principal value of largest size. A coupling is the size of eQVzz/h, for the isotope's tabulated quadrupole moment Q (Stone, IAEA, INDC(NDS)-0833, 2021). A site's number counts its element's sites in the structure's order.", "The remaining notes are on the crystal's structure and ground state.", "The gap in r²SCAN is typically 20 to 30% too narrow, by our tests."], "caution": "Some of these results are doubtful; see the notes after them.", "values": {"sites": {"Mg1": {"Vzz_1e21_V_per_m2": -0.95, "asymmetry": 0.06, "isotope": "25Mg", "quadrupole_coupling_size_MHz": 4.58, "highest_NQR_line_MHz": 1.37}, "Mg2": {"Vzz_1e21_V_per_m2": 1.39, "asymmetry": 0.06, "isotope": "25Mg", "quadrupole_coupling_size_MHz": 6.69, "highest_NQR_line_MHz": 2.01}, "Mg3": {"Vzz_1e21_V_per_m2": -1.11, "asymmetry": 0.05, "isotope": "25Mg", "quadrupole_coupling_size_MHz": 5.35, "highest_NQR_line_MHz": 1.6}, "Mg4": {"Vzz_1e21_V_per_m2": 1.52, "asymmetry": 0.05, "isotope": "25Mg", "quadrupole_coupling_size_MHz": 7.31, "highest_NQR_line_MHz": 2.19}, "Al1": {"Vzz_1e21_V_per_m2": 0.96, "asymmetry": 0.5, "Vzz_axis": "at 81° to its shortest bond (to O)", "isotope": "27Al", "quadrupole_coupling_size_MHz": 3.39, "highest_NQR_line_MHz": 0.973}, "Al2": {"Vzz_1e21_V_per_m2": -2.28, "asymmetry": 0.2, "Vzz_axis": "along b", "isotope": "27Al", "quadrupole_coupling_size_MHz": 8.1, "highest_NQR_line_MHz": 2.41}, "Al3": {"Vzz_1e21_V_per_m2": -1.28, "asymmetry": 0.07, "Vzz_axis": "towards a neighbouring O", "isotope": "27Al", "quadrupole_coupling_size_MHz": 4.54, "highest_NQR_line_MHz": 1.36}, "Al4": {"Vzz_1e21_V_per_m2": -0.75, "asymmetry": 0.15, "Vzz_axis": "towards a neighbouring O", "isotope": "27Al", "quadrupole_coupling_size_MHz": 2.65, "highest_NQR_line_MHz": 0.792}, "Al5": {"Vzz_1e21_V_per_m2": -0.76, "asymmetry": 0.07, "Vzz_axis": "at 48° to its shortest bond (to O)", "isotope": "27Al", "quadrupole_coupling_size_MHz": 2.7, "highest_NQR_line_MHz": 0.81}, "Al6": {"Vzz_1e21_V_per_m2": -3.05, "asymmetry": 0.1, "Vzz_axis": "towards a neighbouring O", "isotope": "27Al", "quadrupole_coupling_size_MHz": 10.8, "highest_NQR_line_MHz": 3.24}, "Al7": {"Vzz_1e21_V_per_m2": 1.44, "asymmetry": 0.99, "isotope": "27Al", "quadrupole_coupling_size_MHz": 5.09, "highest_NQR_line_MHz": 1.35}, "Al8": {"Vzz_1e21_V_per_m2": -0.81, "asymmetry": 0.13, "Vzz_axis": "at 53° to its shortest bond (to O)", "isotope": "27Al", "quadrupole_coupling_size_MHz": 2.88, "highest_NQR_line_MHz": 0.86}, "Al9": {"Vzz_1e21_V_per_m2": 2.13, "asymmetry": 0.03, "Vzz_axis": "towards a neighbouring O", "isotope": "27Al", "quadrupole_coupling_size_MHz": 7.55, "highest_NQR_line_MHz": 2.26}, "Al10": {"Vzz_1e21_V_per_m2": -0.8, "asymmetry": 0.06, "Vzz_axis": "at 49° to its shortest bond (to O)", "isotope": "27Al", "quadrupole_coupling_size_MHz": 2.85, "highest_NQR_line_MHz": 0.853}, "Al11": {"Vzz_1e21_V_per_m2": 1.51, "asymmetry": 0.95, "Vzz_axis": "at 86° to its shortest bond (to O)", "isotope": "27Al", "quadrupole_coupling_size_MHz": 5.36, "highest_NQR_line_MHz": 1.43}, "Al12": {"Vzz_1e21_V_per_m2": 2.81, "asymmetry": 0.14, "Vzz_axis": "towards a neighbouring O", "isotope": "27Al", "quadrupole_coupling_size_MHz": 9.97, "highest_NQR_line_MHz": 2.98}, "Al13": {"Vzz_1e21_V_per_m2": 1.57, "asymmetry": 0.19, "Vzz_axis": "at 86° to its shortest bond (to O)", "isotope": "27Al", "quadrupole_coupling_size_MHz": 5.55, "highest_NQR_line_MHz": 1.65}, "Al14": {"Vzz_1e21_V_per_m2": 0.76, "asymmetry": 0.64, "Vzz_axis": "at 75° to its shortest bond (to O)", "isotope": "27Al", "quadrupole_coupling_size_MHz": 2.7, "highest_NQR_line_MHz": 0.757}, "Al15": {"Vzz_1e21_V_per_m2": 1.58, "asymmetry": 0.79, "Vzz_axis": "towards a neighbouring O", "isotope": "27Al", "quadrupole_coupling_size_MHz": 5.59, "highest_NQR_line_MHz": 1.53}, "Al16": {"Vzz_1e21_V_per_m2": -0.72, "asymmetry": 0.8, "Vzz_axis": "at 34° to its shortest bond (to O)", "isotope": "27Al", "quadrupole_coupling_size_MHz": 2.56, "highest_NQR_line_MHz": 0.7}, "Al17": {"Vzz_1e21_V_per_m2": -0.83, "asymmetry": 0.15, "Vzz_axis": "at 50° to its shortest bond (to O)", "isotope": "27Al", "quadrupole_coupling_size_MHz": 2.94, "highest_NQR_line_MHz": 0.879}, "Al18": {"Vzz_1e21_V_per_m2": 1.06, "asymmetry": 0.44, "Vzz_axis": "at 82° to its shortest bond (to O)", "isotope": "27Al", "quadrupole_coupling_size_MHz": 3.76, "highest_NQR_line_MHz": 1.09}, "Al19": {"Vzz_1e21_V_per_m2": -1.56, "asymmetry": 0.71, "Vzz_axis": "at 30° to its shortest bond (to O)", "isotope": "27Al", "quadrupole_coupling_size_MHz": 5.52, "highest_NQR_line_MHz": 1.53}, "O1": {"Vzz_1e21_V_per_m2": -6.03, "asymmetry": 0.35, "isotope": "17O", "quadrupole_coupling_size_MHz": 3.73, "highest_NQR_line_MHz": 1.09}, "O2": {"Vzz_1e21_V_per_m2": -1.01, "asymmetry": 0.02, "isotope": "17O", "quadrupole_coupling_size_MHz": 0.627, "highest_NQR_line_MHz": 0.188}, "O3": {"Vzz_1e21_V_per_m2": -7.05, "asymmetry": 0.49, "isotope": "17O", "quadrupole_coupling_size_MHz": 4.37, "highest_NQR_line_MHz": 1.26}, "O4": {"Vzz_1e21_V_per_m2": -1.69, "asymmetry": 0.07, "isotope": "17O", "quadrupole_coupling_size_MHz": 1.05, "highest_NQR_line_MHz": 0.314}, "O5": {"Vzz_1e21_V_per_m2": 3.02, "asymmetry": 0.34, "isotope": "17O", "quadrupole_coupling_size_MHz": 1.87, "highest_NQR_line_MHz": 0.549}, "O6": {"Vzz_1e21_V_per_m2": 2.15, "asymmetry": 0.05, "isotope": "17O", "quadrupole_coupling_size_MHz": 1.33, "highest_NQR_line_MHz": 0.399}, "O7": {"Vzz_1e21_V_per_m2": -1.09, "asymmetry": 0.11, "isotope": "17O", "quadrupole_coupling_size_MHz": 0.672, "highest_NQR_line_MHz": 0.201}, "O8": {"Vzz_1e21_V_per_m2": 3.75, "asymmetry": 0.25, "isotope": "17O", "quadrupole_coupling_size_MHz": 2.32, "highest_NQR_line_MHz": 0.687}, "O9": {"Vzz_1e21_V_per_m2": -2.11, "asymmetry": 0.54, "isotope": "17O", "quadrupole_coupling_size_MHz": 1.3, "highest_NQR_line_MHz": 0.372}, "O10": {"Vzz_1e21_V_per_m2": -6.82, "asymmetry": 0.48, "isotope": "17O", "quadrupole_coupling_size_MHz": 4.22, "highest_NQR_line_MHz": 1.22}, "O11": {"Vzz_1e21_V_per_m2": 1.88, "asymmetry": 0.07, "isotope": "17O", "quadrupole_coupling_size_MHz": 1.16, "highest_NQR_line_MHz": 0.349}, "O12": {"Vzz_1e21_V_per_m2": -1.6, "asymmetry": 0.08, "isotope": "17O", "quadrupole_coupling_size_MHz": 0.993, "highest_NQR_line_MHz": 0.298}, "O13": {"Vzz_1e21_V_per_m2": 3.78, "asymmetry": 0.36, "isotope": "17O", "quadrupole_coupling_size_MHz": 2.34, "highest_NQR_line_MHz": 0.685}, "O14": {"Vzz_1e21_V_per_m2": -1.16, "asymmetry": 0.1, "isotope": "17O", "quadrupole_coupling_size_MHz": 0.72, "highest_NQR_line_MHz": 0.216}, "O15": {"Vzz_1e21_V_per_m2": -5.39, "asymmetry": 0.27, "isotope": "17O", "quadrupole_coupling_size_MHz": 3.34, "highest_NQR_line_MHz": 0.987}, "O16": {"Vzz_1e21_V_per_m2": 1.78, "asymmetry": 0.2, "isotope": "17O", "quadrupole_coupling_size_MHz": 1.1, "highest_NQR_line_MHz": 0.327}, "O17": {"Vzz_1e21_V_per_m2": -1.78, "asymmetry": 0.54, "isotope": "17O", "quadrupole_coupling_size_MHz": 1.1, "highest_NQR_line_MHz": 0.314}, "O18": {"Vzz_1e21_V_per_m2": 2.78, "asymmetry": 0.11, "isotope": "17O", "quadrupole_coupling_size_MHz": 1.72, "highest_NQR_line_MHz": 0.515}, "O19": {"Vzz_1e21_V_per_m2": -0.46, "asymmetry": 0.22, "isotope": "17O", "quadrupole_coupling_size_MHz": 0.285, "highest_NQR_line_MHz": 0.085}, "O20": {"Vzz_1e21_V_per_m2": 3.8, "asymmetry": 0.04, "isotope": "17O", "quadrupole_coupling_size_MHz": 2.35, "highest_NQR_line_MHz": 0.705}, "O21": {"Vzz_1e21_V_per_m2": -5.41, "asymmetry": 0.3, "isotope": "17O", "quadrupole_coupling_size_MHz": 3.35, "highest_NQR_line_MHz": 0.987}, "O22": {"Vzz_1e21_V_per_m2": 3.39, "asymmetry": 0.65, "isotope": "17O", "quadrupole_coupling_size_MHz": 2.1, "highest_NQR_line_MHz": 0.589}, "O23": {"Vzz_1e21_V_per_m2": 4.01, "asymmetry": 0.43, "isotope": "17O", "quadrupole_coupling_size_MHz": 2.48, "highest_NQR_line_MHz": 0.721}, "O24": {"Vzz_1e21_V_per_m2": -1.71, "asymmetry": 0.6, "isotope": "17O", "quadrupole_coupling_size_MHz": 1.06, "highest_NQR_line_MHz": 0.299}, "O25": {"Vzz_1e21_V_per_m2": -6.63, "asymmetry": 0.59, "isotope": "17O", "quadrupole_coupling_size_MHz": 4.1, "highest_NQR_line_MHz": 1.16}, "O26": {"Vzz_1e21_V_per_m2": -2.07, "asymmetry": 0.61, "isotope": "17O", "quadrupole_coupling_size_MHz": 1.28, "highest_NQR_line_MHz": 0.362}, "O27": {"Vzz_1e21_V_per_m2": -1.57, "asymmetry": 0.2, "isotope": "17O", "quadrupole_coupling_size_MHz": 0.97, "highest_NQR_line_MHz": 0.289}, "O28": {"Vzz_1e21_V_per_m2": -6.16, "asymmetry": 0.36, "isotope": "17O", "quadrupole_coupling_size_MHz": 3.81, "highest_NQR_line_MHz": 1.12}, "O29": {"Vzz_1e21_V_per_m2": -1.61, "asymmetry": 0.01, "isotope": "17O", "quadrupole_coupling_size_MHz": 0.998, "highest_NQR_line_MHz": 0.3}, "O30": {"Vzz_1e21_V_per_m2": -6.81, "asymmetry": 0.61, "isotope": "17O", "quadrupole_coupling_size_MHz": 4.22, "highest_NQR_line_MHz": 1.19}}}, "structure": {"cell": {"a": 9.772, "b": 5.668, "c": 23.122, "beta": 98.43}, "sites": [["Mg", "2a", 0.0014, 0, 0], ["Mg", "2a", 0.0565, 0, 0.1552], ["Mg", "2a", 0.4064, 0, 0.2056], ["Mg", "2a", 0.6505, 0, 0.9487], ["Al", "2a", 0.1205, 0, 0.8731], ["Al", "2a", 0.1471, 0, 0.3892], ["Al", "2a", 0.1929, 0, 0.6063], ["Al", "2a", 0.2476, 0, 0.7504], ["Al", "2a", 0.3262, 0, 0.9753], ["Al", "2a", 0.4649, 0, 0.3614], ["Al", "2a", 0.5103, 0, 0.578], ["Al", "2a", 0.5286, 0, 0.0781], ["Al", "2a", 0.6003, 0, 0.8072], ["Al", "2a", 0.7314, 0, 0.1799], ["Al", "2a", 0.7262, 0, 0.6832], ["Al", "2a", 0.8044, 0, 0.4115], ["Al", "2a", 0.8566, 0, 0.5557], ["Al", "2a", 0.9334, 0, 0.2834], ["Al", "4b", 0.0799, 0.2503, 0.484], ["Al", "4b", 0.1841, 0.2521, 0.283], ["Al", "4b", 0.2792, 0.2495, 0.0781], ["Al", "4b", 0.3751, 0.2547, 0.8732], ["Al", "4b", 0.4724, 0.2554, 0.6842], ["O", "2a", 0.0705, 0, 0.7211], ["O", "2a", 0.088, 0, 0.2428], ["O", "2a", 0.1643, 0, 0.5293], ["O", "2a", 0.196, 0, 0.0321], ["O", "2a", 0.2768, 0, 0.3326], ["O", "2a", 0.2748, 0, 0.8282], ["O", "2a", 0.3776, 0, 0.1225], ["O", "2a", 0.3814, 0, 0.6306], ["O", "2a", 0.4546, 0, 0.924], ["O", "2a", 0.494, 0, 0.4364], ["O", "2a", 0.5704, 0, 0.7256], ["O", "2a", 0.6024, 0, 0.2367], ["O", "2a", 0.6694, 0, 0.5311], ["O", "2a", 0.6815, 0, 0.0366], ["O", "2a", 0.7765, 0, 0.8329], ["O", "2a", 0.7836, 0, 0.3305], ["O", "2a", 0.8623, 0, 0.1289], ["O", "2a", 0.8739, 0, 0.6348], ["O", "2a", 0.972, 0, 0.9168], ["O", "2a", 0.9913, 0, 0.4322], ["O", "4b", 0.026, 0.2492, 0.8327], ["O", "4b", 0.0377, 0.2356, 0.3307], ["O", "4b", 0.1152, 0.2722, 0.6317], ["O", "4b", 0.1391, 0.2776, 0.1289], ["O", "4b", 0.2163, 0.2502, 0.4307], ["O", "4b", 0.2349, 0.219, 0.9241], ["O", "4b", 0.3254, 0.2776, 0.2368], ["O", "4b", 0.3197, 0.2502, 0.7209], ["O", "4b", 0.4214, 0.2247, 0.032], ["O", "4b", 0.4408, 0.2498, 0.5326]], "relaxed_in": "r²SCAN", "starting_structure": "a calculated one from the Materials Project"}, "ground_state": {"method": "r²SCAN", "program": "dft", "energy_above_hull_meV_per_atom": 38, "magnetic_order": "none"}, "notes_on_the_results": {"notes": ["By Löwdin's projections, Al12's p orbital along the axis of Vzz holds 0.37 electrons, and the two across it 0.39 each on average; Al2's p orbital along the axis of Vzz holds 0.42 electrons, and the two across it 0.40 each on average; Al6's p orbital along the axis of Vzz holds 0.39 electrons, and the two across it 0.37 each on average. These counts move charge from anions to cations, so they compare only between sites with like neighbours, and to about 0.03 electron. In our tests an imbalance of under 0.2 electron followed the gradient poorly.", "Where the asymmetry is near 1, Vzz's sign and axis say little.", "The remaining notes are on the crystal's structure and ground state.", "Learned potentials relaxed some other structures of this formula and put them higher, and DFT didn't calculate them, so one may still be lower."]}, "run_times": {"this_property": ["r²SCAN single point with electric field gradients (68 atoms, 64 k-points): 33 s on 16 vCPUs (AMD EPYC).", "r²SCAN single point (68 atoms, 64 k-points): 66 s on 16 vCPUs (AMD EPYC).", "Together these used 26 vCPU-minutes."]}}